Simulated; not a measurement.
{"formula": "TlPd3O4", "space_group": "Fm-3m", "property": "dielectric response", "method": {"name": "r²SCAN perturbation theory, at 0 K", "program": "dft"}, "notes": ["In our tests on crystals that have gaps under 1.5 eV and no Pb or Bi, the electronic permittivity was up to 40% off.", "The indices and the reflectance, at normal incidence, hold well below the gap and above the vibrations, and the polarisability is by Clausius and Mossotti's relation.", "Tensors have x along a and y in the plane of a and b, and a Born tensor is that of the atom at its site's listed position, with a row for each direction of the field. An element's sites are numbered in the structure's order.", "The listed frequencies are harmonic, at Γ and transverse, with each degenerate set given once. Stability away from Γ wasn't calculated.", "The values leave out spin–orbit coupling.", "The remaining notes are on the crystal's structure and ground state.", "In our tests on compounds of Rh, Ir, Pd, Pt or Au with oxygen or a halogen, the gap in r²SCAN was typically 30 to 50% narrower than HSE06's, which may itself be too wide.", "With spin–orbit coupling a gap in r²SCAN is usually too narrow, so it needn't be nearer the real one than the gap without."], "structure": {"cell": {"a": 9.621}, "sites": [["Tl", "4a", 0, 0, 0], ["Tl", "4b", 0.5, 0.5, 0.5], ["Pd", "24d", 0, 0.25, 0.25], ["O", "32f", 0.1418, 0.1418, 0.1418]], "relaxed_in": "r²SCAN", "starting_structure": "a calculated one from the Materials Project"}, "values": {"static_permittivity": 28.4, "electronic_permittivity": 10.7, "ionic_permittivity": 17.7, "refractive_index": 3.27, "principal_refractive_indices": [3.27, 3.27, 3.27], "birefringence": 0.0, "reflectance_below_the_gap": 0.283, "electronic_polarisability_Å3_per_formula_unit": 20.3, "static_permittivity_tensor": [[28.4, 0, 0], [0, 28.4, 0], [0, 0, 28.4]], "electronic_permittivity_tensor": [[10.7, 0, 0], [0, 10.7, 0], [0, 0, 10.7]], "born_charges_e": [{"site": "Tl1", "mean": 3.57}, {"site": "Tl2", "mean": 2.45}, {"site": "Pd", "mean": 0.78, "tensor": [[2.13, 0, 0], [0, 0.1, 2.15], [0, 2.15, 0.1]]}, {"site": "O", "mean": -1.34, "tensor": [[-1.34, 0.4, 0.4], [0.4, -1.34, 0.4], [0.4, 0.4, -1.34]]}], "infrared_active_frequencies_cm-1": [23, 106, 188, 271, 516, 607], "permittivity_that_each_adds": [13.7, 2.83, 0.42, 0.02, 0.07, 0.65], "other_optical_frequencies_cm-1": [122, 152, 187, 262, 370, 467, 475, 531, 541, 565, 588, 604], "highest_polar_longitudinal_frequency_cm-1": 626}, "ground_state": {"method": "r²SCAN", "program": "dft", "energy_above_hull_meV_per_atom": 0, "magnetic_order": "none"}, "notes_on_the_results": {"notes": ["Of the 17.7 that the ions add to the mean permittivity, 13.7 comes from the vibration at 23 cm⁻¹ (kinetic energy 86% Tl and 11% Pd) and 2.83 from that at 106 cm⁻¹ (64% Tl and 34% Pd). The polar vibrations' mean frequency, weighted by what each adds and taken over inverse squares, is 26 cm⁻¹.", "The lowest optical vibration's kinetic energy is 86% Tl and 11% Pd, and the highest one's 88% O and 12% Pd.", "The structure's symmetry forbids piezoelectricity."], "on_the_method": {"known_error": "In our tests against measurements, in r²SCAN, electronic permittivities over 5, in transition metals' compounds, were typically 16% too high (12 crystals), and static ones from 20 to 40 were 16% off (20, mostly measured at room temperature)."}}, "run_times": {"this_property": ["r²SCAN DFPT Γ-point phonons, permittivity and Born charges with their ground state (16 atoms, 4×4×4 k-mesh, further k-points of its own for the field's response): 31 s on 16 vCPUs (AMD EPYC).", "r²SCAN DFPT Γ-point phonons with their ground state (16 atoms, 7×7×7 k-mesh): 81 s on 16 vCPUs (AMD EPYC).", "Together these used 30 vCPU-minutes."]}}